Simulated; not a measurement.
{"formula": "InW3Te3", "space_group": "P6_3/m", "property": "optical response and colour of a metal", "method": {"name": "r²SCAN+rVV10", "program": "dft", "known_error": "In our tests on 21 metals, its reflectance near 633 nm missed the measured one by 4 percentage points in the median, but by 19 to 28 in copper, TiN and AuAl₂, and in an earlier test by 38 in VN."}, "notes": ["The spectrum is that of independent particles, without local fields or spin–orbit coupling. The free electrons' damping isn't calculated, but taken as 0.1 eV. The transitions between bands are smeared by 0.1 eV, and their lifetimes, which would smooth peaks and dips, are left out.", "A reflectance is a flat surface's at normal incidence, and the colour is that of its mirror reflection in daylight. They and ε are means over polarisations. The film is free-standing and has that mean ε, and the sunlight is AM1.5G. The sphere is far smaller than the wavelength, and a value for a range is a mean over photon energy.", "The lowest plasmon is taken as the first energy at which ε₁ rises through zero with an ε₂ under 2, or under 5 if that zero is sharp. The strongest peak of energy loss can lie far higher."], "caution": "Some of these results are doubtful; see the notes after them.", "structure": {"cell": {"a": 9.551, "c": 4.545}, "sites": [["In", "2c", "1/3", "2/3", 0.25], ["W", "6h", 0.0279, 0.1721, 0.25], ["Te", "6h", 0.3733, 0.3114, 0.25]], "relaxed_in": "r²SCAN+rVV10", "starting_structure": "a guess, made by putting other elements into another crystal's structure, and relaxing or resizing it with learned potentials"}, "values": {"unscreened_plasma_energy_of_free_electrons_eV": 1.57, "least_unscreened_plasma_energy_over_polarisations_eV": 0.4, "polarisation_of_plasmon_and_onset": "along c", "lowest_plasmon_eV": 0.59, "interband_onset_eV": 0.72, "width_of_clear_window_above_plasmon_eV": 0.13, "reflectance_percent": {"450 nm": 46, "550 nm": 48, "633 nm": 47, "650 nm": 47}, "permittivity_at_633_nm": {"ε1": 21, "ε2": 15}, "interband_ε2": {"0.5 eV": 0.18, "0.75 eV": 1.6, "1 eV": 2.6, "1.25 eV": 4.9, "1.5 eV": 4.9, "2 eV": 15, "3 eV": 18, "5 eV": 15}, "colour_CIELAB": {"L*": 74, "a*": -1, "b*": 1, "C*": 1}, "sunlight_absorbed_by_an_opaque_piece_percent": 57, "daylight_through_a_10_nm_film_percent": 23, "width_of_hyperbolic_range_eV": 0.23, "absorption_of_a_small_sphere_in_water_um2_per_um3": {"400 to 700 nm": 7.0, "700 to 1350 nm": 1.2}, "mean_interband_ε2_from_800_to_2500_nm": 3.0}, "ground_state": {"method": "r²SCAN+rVV10", "program": "dft", "energy_above_hull_meV_per_atom": 106, "magnetic_order": "none"}, "notes_on_the_results": {"notes": ["The free electrons' plasma energy is 1.57 eV (0.4 across c and 2.7 along c). The plasmon is given for light polarised along c, where the crystal conducts best. With the transitions between bands, the lowest plasmon lies at 0.59 eV, where that polarisation's ε₁ rises through zero and ε₂, with the free electrons' part, is 3.4. With such a loss a zero counts only if its width is under a fifth of its energy, and this one's width is 0.10 eV, which depends on the assumed damping. By axis, the lowest plasmons are: none under 8 eV (a zero at 4.75 eV is too damped) across c and 0.59 eV along c.", "Up to 8 eV, the mean ε₂ of the transitions between bands has a local peak of 19 at 3.4 eV. For light polarised along c, the ε₂ of the transitions between bands first reaches 1 at 0.72 eV. It stays under 1 from the plasmon up to 0.72 eV, which is a clear window of 0.13 eV.", "At 633 nm, depending on the polarisation, it reflects 44% across c and 53% along c, a contrast of 9 points.", "Between 0.5 and 5 eV, a small sphere of it in water absorbs with its most prominent peak at 0.55 eV, where its cross-section for each volume is 4.8 μm² per μm³ and ε is −3.3 + 4.2i for the polarisation that absorbs most. By 5 eV that cross-section has risen further, to 35. The sphere's plasmon needs ε₁ near −3.5 and a small ε₂.", "From 0.3 eV, the lowest energy that is looked at, to 0.53 eV the crystal is hyperbolic: ε₁ is negative for one polarisation and positive for another, and in both larger in size than ε₂. The loss matters least at 0.35 eV, where ε is 17 + 0.53i across c and −35 + 15i along c. Its upper end is set by the negative ε₁, and just beyond it ε is −4.2 + 4.4i along c.", "Its free electrons move almost only along one direction. Such a metal often opens a gap by a Peierls distortion, which needs a larger cell or less symmetry than the relaxation allows."]}, "run_times": {"this_property": ["r²SCAN+rVV10 single point with independent-particle optics (14 atoms, 128 k-points, 233 bands, k·p interpolation between the k-points): 5.3 min on 4 vCPUs (Intel Xeon)."]}}